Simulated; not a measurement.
{"material": "amorphous Nb₀.₈Hf₀.₂O₂.₀₆N₀.₂₃ on GaN", "family": "amorphous insulators on GaN and silicon carbide", "design": {"channel": "GaN", "host": "Nb", "guest": "Hf", "share": 0.2, "nitrogen": 0.1}, "what": "one cell of amorphous Nb₀.₈Hf₀.₂O₂.₀₆N₀.₂₃", "formula": "Hf6Nb24N6O63", "method": "Quenched from the melt with the learned potential PET-MAD, which also gave the vibrations, and relaxed with its cell in r²SCAN (our DFT code). The gap with vibrations is from one snapshot, so its difference from the gap at rest is noisy. A gap is at Γ. It passes over one filled level for every 20 anions, and up to as many empty ones that are spread over fewer than ten atoms. The optical permittivity is from r²SCAN in VASP.", "check_against_measurements": {"summary": "Barriers for holes were compared with 18 photoemission values from three groups, mostly of simple oxides on GaN. A change of insulator within one group's values was 0.63 eV off, against 1.03 eV for predicting no change, but among the metal oxides alone it was hardly better than predicting no change. Barriers for electrons failed the same check (1.6 eV off, no better than no change), and oxynitrides, the interface's own dipole and the other properties are unchecked.", "properties": {"barrier for holes": {"bar": "missed, with an error in a change of 0.63 eV, where 0.5 was allowed and predicting no change gives 1.03", "least_change_taken_as_resolved": "0.65 eV"}}, "failed": {"barrier for electrons": "an error in a change of 1.63 eV, against a bar of 0.50 and 1.60 for predicting no change"}}, "known_limit": "Against 12 measured cases on GaN and SiC, ten of this method's conduction edges were within about 0.8 eV, as often high as low. MgO's was about 3 eV too low, and that of an oxide of Al and Ti 1.5 eV too high. So a change in the barrier for electrons between insulators was no better than predicting none.", "caveats": ["By our own rule, a cell is partly crystallised if its cations' strongest Bragg peak is over half a perfect crystal's. Glassy ones have 0.15 to 0.4 of it, and some lie between.", "The hybrid's gaps of these glasses can miss those of real films by about 2 eV either way. Silica's is 9.9 eV against a measured 8.9 (Afanas'ev and Stesmans, 2000), and MgO's barriers on GaN are 2.3 eV for holes and 0.1 for electrons, against a measured 1.2 and 2.8 (Supardan and colleagues, 2019)."], "quench_ps": 14.1, "partly_crystallised": false, "gap_ev": {"r2scan": 3.131, "hse06": 3.988, "dielectric_dependent_pbe0": 4.551, "dielectric_dependent_pbe0_with_vibrations": 4.154}, "cations": {"Hf": {"anions_around": 6.333, "median_bond_angstrom": 2.09}, "Nb": {"anions_around": 5.333, "median_bond_angstrom": 1.947}}, "largest_force_left_ev_angstrom": 0.026, "structure_from_learned_potential": {"lattice_angstrom": [[11.753, 0.0, 0.0], [0.0, 11.753, 0.0], [0.0, 0.0, 11.753]], "sites_fractional": [["O", 0.0043, 0.7424, 0.0113], ["Nb", 0.0505, 0.9979, 0.2805], ["Nb", 0.7078, 0.8434, 0.0963], ["Nb", 0.7403, 0.2191, 0.86], ["O", 0.6283, 0.8891, 0.7763], ["O", 0.4549, 0.7674, 0.8241], ["O", 0.7477, 0.2878, 0.314], ["Nb", 0.9497, 0.8098, 0.8869], ["Hf", 0.1805, 0.5605, 0.5725], ["O", 0.611, 0.4501, 0.5569], ["O", 0.7905, 0.7884, 0.9141], ["O", 0.2369, 0.4503, 0.704], ["Nb", 0.5195, 0.2184, 0.6683], ["Nb", 0.3331, 0.9583, 0.3985], ["O", 0.958, 0.5198, 0.0297], ["O", 0.0104, 0.3833, 0.3212], ["O", 0.3836, 0.1083, 0.4142], ["O", 0.921, 0.9216, 0.1977], ["Nb", 0.3352, 0.3884, 0.8061], ["N", 0.1721, 0.4891, 0.1637], ["Nb", 0.8605, 0.4583, 0.2915], ["Hf", 0.0211, 0.1023, 0.5585], ["O", 0.9371, 0.6206, 0.8171], ["O", 0.0392, 0.084, 0.1375], ["N", 0.6291, 0.3, 0.7582], ["O", 0.078, 0.804, 0.7849], ["O", 0.0214, 0.497, 0.6162], ["O", 0.7736, 0.4902, 0.4106], ["O", 0.8024, 0.564, 0.6364], ["Nb", 0.9047, 0.0671, 0.047], ["N", 0.3021, 0.32, 0.303], ["O", 0.6123, 0.2104, 0.5306], ["Nb", 0.9239, 0.6598, 0.6644], ["O", 0.5778, 0.6746, 0.4387], ["O", 0.1648, 0.575, 0.4001], ["O", 0.0797, 0.7336, 0.2181], ["O", 0.8699, 0.0389, 0.5968], ["Nb", 0.0703, 0.6225, 0.1111], ["O", 0.9319, 0.5966, 0.2606], ["O", 0.3872, 0.2441, 0.7801], ["N", 0.6662, 0.9264, 0.5384], ["O", 0.297, 0.9188, 0.749], ["Nb", 0.6991, 0.3263, 0.4598], ["O", 0.8171, 0.175, 0.1468], ["O", 0.3849, 0.5644, 0.5612], ["O", 0.0078, 0.1045, 0.385], ["Hf", 0.6615, 0.4778, 0.7182], ["O", 0.1889, 0.15, 0.5173], ["O", 0.6479, 0.8835, 0.2367], ["Hf", 0.6358, 0.7366, 0.8534], ["O", 0.4753, 0.4573, 0.7511], ["N", 0.844, 0.3844, 0.789], ["Nb", 0.4589, 0.9373, 0.7971], ["O", 0.1983, 0.643, 0.0152], ["O", 0.7117, 0.5667, 0.8772], ["O", 0.7342, 0.0895, 0.7709], ["O", 0.2128, 0.9705, 0.2883], ["O", 0.7578, 0.4423, 0.1719], ["O", 0.5838, 0.6367, 0.7143], ["Nb", 0.1618, 0.4374, 0.3243], ["O", 0.4982, 0.0643, 0.6925], ["O", 0.771, 0.3627, 0.9887], ["O", 0.4086, 0.5358, 0.3269], ["O", 0.8911, 0.1732, 0.9316], ["O", 0.255, 0.3711, 0.9509], ["Nb", 0.2843, 0.5048, 0.0346], ["Nb", 0.4407, 0.3873, 0.2494], ["Nb", 0.1825, 0.8461, 0.6681], ["O", 0.1993, 0.3841, 0.4865], ["O", 0.4547, 0.9963, 0.9287], ["Hf", 0.632, 0.8315, 0.3989], ["O", 0.0117, 0.8704, 0.3776], ["O", 0.2729, 0.882, 0.5198], ["Nb", 0.9354, 0.3627, 0.651], ["O", 0.7629, 0.9822, 0.0396], ["Nb", 0.754, 0.9499, 0.6606], ["O", 0.5939, 0.7665, 0.0152], ["Nb", 0.8461, 0.4873, 0.9196], ["O", 0.0275, 0.2358, 0.6668], ["O", 0.2588, 0.6891, 0.6729], ["Nb", 0.5018, 0.5407, 0.4572], ["N", 0.838, 0.3095, 0.5412], ["O", 0.4057, 0.2922, 0.5666], ["O", 0.5476, 0.3913, 0.3734], ["O", 0.461, 0.8772, 0.3673], ["O", 0.8119, 0.7403, 0.1504], ["O", 0.8516, 0.8063, 0.6909], ["Nb", 0.9182, 0.7754, 0.2832], ["O", 0.3535, 0.5533, 0.8866], ["O", 0.9635, 0.9594, 0.9317], ["O", 0.0629, 0.699, 0.5826], ["Nb", 0.2959, 0.2468, 0.4639], ["Nb", 0.7075, 0.2853, 0.1301], ["Hf", 0.4087, 0.6254, 0.7376], ["O", 0.5501, 0.2881, 0.1761], ["O", 0.6534, 0.196, 0.9893], ["O", 0.0883, 0.9641, 0.6216], ["O", 0.7986, 0.7698, 0.3846], ["O", 0.4202, 0.4772, 0.1127]]}, "structure_after_r2scan": {"lattice_angstrom": [[11.298, -0.109, -0.08], [-0.109, 11.458, -0.094], [-0.08, -0.094, 12.375]], "sites_fractional": [["O", 0.0267, 0.7372, 0.0021], ["Nb", 0.0294, 0.0071, 0.2896], ["Nb", 0.7044, 0.8449, 0.0965], ["Nb", 0.7483, 0.2207, 0.8517], ["O", 0.6222, 0.8898, 0.767], ["O", 0.4446, 0.7713, 0.8271], ["O", 0.7912, 0.2788, 0.3474], ["Nb", 0.9611, 0.8161, 0.896], ["Hf", 0.1907, 0.5703, 0.5681], ["O", 0.6179, 0.4521, 0.5584], ["O", 0.7971, 0.8006, 0.9058], ["O", 0.2464, 0.4692, 0.7195], ["Nb", 0.5212, 0.2187, 0.6574], ["Nb", 0.3206, 0.9534, 0.4007], ["O", 0.9667, 0.5152, 0.0277], ["O", 0.0311, 0.3856, 0.3217], ["O", 0.3812, 0.0984, 0.4411], ["O", 0.9072, 0.9236, 0.1998], ["Nb", 0.3354, 0.3831, 0.8126], ["N", 0.1907, 0.4935, 0.1704], ["Nb", 0.8689, 0.441, 0.2958], ["Hf", 0.9924, 0.1309, 0.5572], ["O", 0.9377, 0.6263, 0.8216], ["O", 0.0297, 0.1018, 0.1575], ["N", 0.6382, 0.2976, 0.7472], ["O", 0.0454, 0.8135, 0.763], ["O", 0.0366, 0.5082, 0.6301], ["O", 0.7985, 0.4865, 0.4187], ["O", 0.8174, 0.5426, 0.6491], ["Nb", 0.9074, 0.0737, 0.053], ["N", 0.3035, 0.3008, 0.3079], ["O", 0.625, 0.2085, 0.5312], ["Nb", 0.93, 0.6648, 0.6729], ["O", 0.5703, 0.6615, 0.428], ["O", 0.1669, 0.5926, 0.4052], ["O", 0.0838, 0.7401, 0.2042], ["O", 0.8529, 0.034, 0.5938], ["Nb", 0.0823, 0.6182, 0.11], ["O", 0.9365, 0.5877, 0.2498], ["O", 0.3813, 0.2399, 0.7642], ["N", 0.6487, 0.91, 0.5235], ["O", 0.2824, 0.9276, 0.7354], ["Nb", 0.7247, 0.3246, 0.4716], ["O", 0.7966, 0.176, 0.1503], ["O", 0.386, 0.5662, 0.5684], ["O", 0.9699, 0.1022, 0.3934], ["Hf", 0.6588, 0.4834, 0.7191], ["O", 0.1627, 0.1658, 0.5], ["O", 0.6377, 0.8787, 0.2278], ["Hf", 0.6329, 0.7416, 0.8516], ["O", 0.4772, 0.4519, 0.7512], ["N", 0.8607, 0.3746, 0.8067], ["Nb", 0.4463, 0.9416, 0.7875], ["O", 0.2192, 0.6366, 0.0196], ["O", 0.7101, 0.5742, 0.8649], ["O", 0.7524, 0.0873, 0.7771], ["O", 0.2, 0.9875, 0.2995], ["O", 0.7539, 0.4177, 0.1867], ["O", 0.5765, 0.6431, 0.7133], ["Nb", 0.1845, 0.4551, 0.3259], ["O", 0.5054, 0.0602, 0.6816], ["O", 0.7477, 0.3916, 0.9899], ["O", 0.3861, 0.5125, 0.3447], ["O", 0.8931, 0.1888, 0.9525], ["O", 0.2613, 0.365, 0.9557], ["Nb", 0.3052, 0.4983, 0.0397], ["Nb", 0.4471, 0.3712, 0.2578], ["Nb", 0.1622, 0.8587, 0.6479], ["O", 0.2141, 0.401, 0.4873], ["O", 0.445, 0.0109, 0.9094], ["Hf", 0.62, 0.8226, 0.3836], ["O", 0.0063, 0.862, 0.367], ["O", 0.2548, 0.8702, 0.5124], ["Nb", 0.951, 0.3698, 0.6712], ["O", 0.7605, 0.9853, 0.0374], ["Nb", 0.7337, 0.9367, 0.645], ["O", 0.5919, 0.7699, 0.0073], ["Nb", 0.8493, 0.4927, 0.9197], ["O", 0.0492, 0.2462, 0.6831], ["O", 0.2571, 0.6987, 0.6752], ["Nb", 0.4981, 0.5264, 0.4646], ["N", 0.8647, 0.2916, 0.5611], ["O", 0.4124, 0.3002, 0.5599], ["O", 0.5615, 0.3869, 0.3726], ["O", 0.4442, 0.8662, 0.356], ["O", 0.8138, 0.7342, 0.1339], ["O", 0.822, 0.7888, 0.6656], ["Nb", 0.9136, 0.7644, 0.2709], ["O", 0.379, 0.5429, 0.9001], ["O", 0.9833, 0.9677, 0.9532], ["O", 0.0608, 0.7143, 0.5792], ["Nb", 0.2915, 0.25, 0.4623], ["Nb", 0.6906, 0.2786, 0.1057], ["Hf", 0.3983, 0.6222, 0.7443], ["O", 0.5454, 0.2629, 0.1814], ["O", 0.6446, 0.199, 0.9713], ["O", 0.0779, 0.9869, 0.6133], ["O", 0.7863, 0.7557, 0.3611], ["O", 0.4376, 0.4686, 0.1303]]}, "run_times": ["r²SCAN and HSE06 on the channel's crystal in our DFT code (4 atoms): 11 s on 16 vCPUs (Intel Xeon).", "melt, quench and vibrations of the glass with PET-MAD, 6 runs (99 atoms): 2,273 to 2,550 s each on 4 vCPUs (AMD EPYC).", "r²SCAN relaxation of the glass in our DFT code, 6 runs (99 atoms): 196 to 606 s each on 16 vCPUs (AMD EPYC, Intel Xeon).", "levels of the glass in our DFT code, once with HSE06 and twice with dielectric-dependent PBE0, 6 runs (99 atoms): 346 to 867 s each on 16 vCPUs (AMD EPYC, Intel Xeon).", "melt and quench of the insulator on the channel with PET-MAD, 10 runs (275 atoms): 604 to 2,128 s each on 16 vCPUs (AMD EPYC, Intel Xeon).", "r²SCAN relaxation of the stack in our DFT code, 10 runs (365 atoms): 422 to 1,528 s each on 16 vCPUs (AMD EPYC, Intel Xeon)."]}